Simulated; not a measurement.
{"formula": "Sc3CO2", "space_group": "Immm", "property": "relaxed structure and formation energy", "method": {"name": "r²SCAN", "program": "dft", "known_error": "On oxides and halides in our tests, it missed measured formation enthalpies by 0.07 eV per atom and volumes by 1% on average. Its competing phases and elements may have used any of our builds. Put on one zero, their energies agreed within 0.13 meV per atom in nine of ten, but about one magnetic run in fifty ended in another state."}, "notes": ["A learned potential took the relaxation's first steps, and DFT finished it. No distortion of lower symmetry was looked for, except any that an order of spins or orbitals brings, so the crystal may be unstable against one.", "The hull is built from a list of measured and predicted phases of these elements, in the same method. Most of those were relaxed by a learned potential and then loosely by DFT, which in a few left the potential's cell as it was.", "In our tests the cohesive energies of 22 transition metals missed by 0.4 eV per atom on average, and a compound carries its elements' errors in proportion.", "The states at the Fermi level are averaged over about 0.1 eV.", "A label such as Sc1 counts that element's sites, in the structure's order.", "The formation energy is relative to hcp Sc (ferromagnetic in r²SCAN, unlike the real metal; the moments lower that metal by about 40 meV per Sc atom), graphite and O₂ molecules.", "Our list of phases has no other structure of this formula, so none was compared."], "values": {"formation_energy_eV_per_atom": -2.558, "energy_above_hull_meV_per_atom": 0, "cohesive_energy_eV_per_atom": 6.79, "band_gap_eV": 0.0, "states_at_fermi_level_per_eV_per_atom": 0.22, "unenhanced_sommerfeld_coefficient_mJ_per_K2_per_mol_of_atoms": 0.52, "density_g_per_cm3": 4.28, "volume_Å3_per_atom": 11.56, "magnetic_order": "none", "dimensions_of_bonding": 3, "is_polar": false, "nearest_neighbours_Å": {"Sc–C": 2.23, "Sc–O": 2.25}, "neighbours": {"Sc1": "2 C at 2.25 Å and 4 O at 2.27 Å [ScC₂O₄ octahedron]", "Sc2": "2 C at 2.23 Å and 4 O (2 at 2.25 and 2 at 2.30 Å) [ScC₂O₄ octahedron]", "C": "6 Sc (4 at 2.23 and 2 at 2.25 Å)", "O": "6 Sc (2 at 2.25, 2 at 2.27 and 2 at 2.30 Å)"}, "shortest_distances_of_other_pairs_Å": {"Sc–Sc": 3.09}, "lowest_mixture_of_other_formulas": [{"formula": "Sc4CO3", "space_group": "Pm-3m", "share_of_atoms": 0.667, "formation_energy_eV_per_atom": -2.694, "structure_is_from": "Alexandria"}, {"formula": "Sc2CO", "space_group": "I4_1/amd", "share_of_atoms": 0.333, "formation_energy_eV_per_atom": -2.146, "structure_is_from": "our own calculations"}], "energy_above_that_mixture_meV_per_atom": -47}, "structure": {"cell": {"a": 3.204, "b": 4.502, "c": 9.614}, "sites": [["Sc", "2a", 0, 0, 0], ["Sc", "4i", 0, 0, 0.3391], ["C", "2d", 0.5, 0, 0.5], ["O", "4j", 0.5, 0, 0.1668]], "relaxed_in": "r²SCAN", "before_relaxation": {"source": "a calculated one from the Alexandria database", "space_group": "Immm", "cell": {"a": 3.223, "b": 4.53, "c": 9.66}, "sites": [["Sc", "2a", 0, 0, 0], ["Sc", "4i", 0, 0, 0.3395], ["C", "2d", 0.5, 0, 0.5], ["O", "4j", 0.5, 0, 0.1665]]}}, "notes_on_the_results": {"notes": ["Through its 2 C and 4 O, each Sc shares edges with 12 Sc, and corners with 6 Sc (Sc–C/O–Sc 177 to 180°).", "The relaxed crystal is itself among the listed phases, one from Alexandria.", "No lower state came from starting with parallel spins."]}, "run_times": {"relaxation_and_ground_state": ["The learned potential PET-MAD, first guess at the structure, which DFT may not use (6 atoms): 18 s on 4 vCPUs (Intel Xeon).", "r²SCAN single point, 5 runs (6 atoms): from 5 s (128 k-points, spin-polarised) to 9 s (1,280 k-points) on 4 vCPUs (Intel Xeon), summing to 35 s.", "r²SCAN relaxation, 2 runs (6 atoms): 11 s (540 k-points, 5 steps) and 19 s (1,280 k-points, 4 steps) on 4 vCPUs (Intel Xeon).", "r²SCAN single point with band energies (6 atoms, 576 k-points, bands at 478 k-points): 14 s on 4 vCPUs (Intel Xeon 6975P-C).", "Together these used 6.5 vCPU-minutes."]}}